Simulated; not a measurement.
{"formula": "SrAu2Se2", "space_group": "I4_1/amd", "property": "phonon spectrum", "method": {"name": "harmonic phonons by finite displacements in r²SCAN+rVV10", "program": "Our DFT code for the forces and phonopy 4.13 for the interpolation, with our own scripts for the force constants and sums", "known_error": "In our tests of r²SCAN, 11 of 136 crystals with a measured structure had an imaginary mode, and in 7 crystals whose lowest mode was at 20i to 73i cm⁻¹, VASP's lay within 9 cm⁻¹ of it."}, "notes": ["The force constants are from frozen waves at 4 distinct wavevectors, on a superlattice that is at least 12 Å across.", "The LO–TO splitting is from Born charges and ε∞ found by perturbation theory in our DFT code with r²SCAN.", "The optical frequencies at Γ are without the shift of the longitudinal modes.", "The zone's boundary is listed only where a wave doubles the cell.", "The dispersion's lines are in the reciprocal axes of the conventional cell, and run from Γ up to the wave that doubles the primitive cell. A point with * is interpolated, which is least sure for the lowest branches, and can make a real mode imaginary. At ζ = 0 the longitudinal modes have their shift for that direction.", "A negative frequency is an imaginary one.", "Wavevectors q are in the reciprocal axes of the conventional cell.", "The values leave out spin–orbit coupling.", "The remaining notes are on the crystal's structure and ground state.", "The gap in r²SCAN+rVV10 is typically 20 to 30% too narrow, by our tests.", "With spin–orbit coupling a gap in r²SCAN+rVV10 is usually too narrow, so it needn't be nearer the real one than the gap without."], "caution": "Some of these results are doubtful; see the notes after them.", "values": {"has_imaginary_modes": null, "highest_frequency_cm-1": 257, "optical_frequencies_at_gamma_cm-1": [31, 31, 34, 34, 37, 42, 42, 45, 45, 50, 54, 54, 61, 106, 106, 145, 145, 151, 151, 172, 172, 217, 218, 218, 228, 242, 244], "highest_longitudinal_frequency_at_gamma_cm-1": 257, "frequencies_at_zone_boundary_cm-1": {"q = (0, 0, 1)": [-4, -4, 28, 28, 34, 34, 36, 36, 42, 42, 45, 45, 52, 52, 65, 65, 108, 108, 141, 141, 154, 154, 173, 173, 217, 217, 221, 221, 250, 250], "q = (1/2, 0, 1/2)": [23, 23, 24, 33, 33, 37, 38, 40, 42, 45, 46, 48, 49, 58, 95, 100, 112, 118, 125, 138, 146, 151, 172, 192, 193, 218, 222, 236, 238, 247], "q = (1/2, 1/2, 0)": [27, 27, 34, 34, 37, 37, 40, 40, 42, 42, 48, 48, 94, 94, 107, 107, 114, 114, 125, 125, 133, 133, 188, 188, 196, 196, 238, 238, 238, 238]}, "dispersion_cm-1": {"(ζ, 0, 0)": {"ζ = 0": [0, 0, 0, 31, 34, 34, 34, 37, 41, 42, 45, 48, 50, 54, 60, 61, 106, 107, 145, 145, 151, 167, 172, 172, 217, 218, 221, 228, 242, 244], "ζ = 1/2*": [20, 27, 28, 32, 33, 36, 38, 39, 42, 44, 45, 47, 49, 59, 97, 98, 115, 119, 124, 137, 146, 150, 172, 191, 193, 218, 222, 236, 239, 246], "ζ = 1": [-4, -4, 28, 28, 34, 34, 36, 36, 42, 42, 45, 45, 52, 52, 65, 65, 108, 108, 141, 141, 154, 154, 173, 173, 217, 217, 221, 221, 250, 250]}, "(ζ, ζ, 0)": {"ζ = 0": [0, 0, 0, 31, 34, 34, 34, 37, 41, 42, 45, 48, 50, 54, 60, 61, 106, 107, 145, 145, 151, 167, 172, 172, 217, 218, 221, 228, 242, 244], "ζ = 1/4*": [19, 23, 32, 34, 37, 40, 41, 42, 44, 45, 45, 56, 69, 71, 73, 81, 106, 108, 140, 141, 142, 156, 175, 180, 206, 209, 229, 233, 241, 243], "ζ = 1/2": [27, 27, 34, 34, 37, 37, 40, 40, 42, 42, 48, 48, 94, 94, 107, 107, 114, 114, 125, 125, 133, 133, 188, 188, 196, 196, 238, 238, 238, 238]}, "(0, 0, ζ)": {"ζ = 0": [0, 0, 0, 31, 31, 34, 34, 37, 41, 42, 45, 45, 50, 54, 54, 61, 106, 130, 145, 145, 151, 151, 172, 172, 217, 218, 218, 228, 244, 257], "ζ = 1/2*": [4, 4, 28, 28, 31, 34, 35, 35, 42, 42, 45, 45, 53, 53, 56, 60, 113, 114, 143, 143, 153, 153, 172, 172, 217, 217, 220, 224, 246, 255], "ζ = 1": [-4, -4, 28, 28, 34, 34, 36, 36, 42, 42, 45, 45, 52, 52, 65, 65, 108, 108, 141, 141, 154, 154, 173, 173, 217, 217, 221, 221, 250, 250]}}, "density_of_states": {"bin_width_cm-1": 20, "percent_of_modes": [1, 21, 22, 4, 5, 7, 5, 8, 4, 4, 5, 8, 5], "percent_imaginary": "<0.1"}, "mean_frequency_cm-1": null, "zero_point_energy_meV_per_atom": null, "vibrational_entropy_J_per_K_mol_atoms": null, "isochoric_heat_capacity_J_per_K_mol_atoms": null}, "structure": {"origin_choice": 2, "cell": {"a": 6.272, "c": 13.273}, "sites": [["Sr", "4a", 0, 0.75, 0.125], ["Au", "8d", 0, 0, 0.5], ["Se", "8e", 0, 0.25, 0.1098]], "relaxed_in": "r²SCAN+rVV10", "starting_structure": "a calculated one, made by putting other elements into a structure from the Materials Project or the Crystallography Open Database and relaxing it with the learned potential PET-OMat"}, "ground_state": {"method": "r²SCAN+rVV10", "program": "our DFT code", "energy_above_hull_meV_per_atom": 64, "magnetic_order": "none"}, "notes_on_the_results": {"notes": ["It isn't settled whether any mode is imaginary. The lowest calculated mode is 4i cm⁻¹ at the zone-boundary point q = (0, 0, 1). That mode's stiffness is within the calculation's noise of zero. It has 44% of its kinetic energy on Sr, 42% on Se and 14% on Au, and moves the atoms mostly perpendicular to c. Sr moves furthest.", "The sums over the modes don't count as values, since they need every mode to be real, which is in doubt. With every imaginary mode taken as a real one of the same size, the sums over the zone give a mean frequency of 108 cm⁻¹, a zero-point energy of 20.1 meV per atom, and at 298 K an entropy of 48.5 and a heat capacity of 24.1 J/(K·mol of atoms)."]}, "run_times": {"this_property": ["Our DFT code, r²SCAN+rVV10 single point (10 atoms, 128 k-points): 12 s on 4 vCPUs (AMD EPYC).", "Our DFT code, r²SCAN+rVV10 single point, 26 runs: from 12 s (10 atoms, 128 k-points) to 44 s (20 atoms, 64 k-points) on 16 vCPUs, summing to 12 min.", "Our DFT code, r²SCAN DFPT permittivity and Born charges with their ground state (10 atoms, 75 k-points, further k-points of its own for the field's response): 27 s on 16 vCPUs (AMD EPYC).", "phonopy, phonon spectrum and thermal properties from given force constants (10 atoms): 2 s on 4 vCPUs (AMD EPYC).", "phonopy, phonon density of states from given force constants (10 atoms): 2 s on 4 vCPUs (AMD EPYC).", "phonopy, phonon dispersion from given force constants (10 atoms): 1 s on 4 vCPUs (AMD EPYC).", "Together these used 3.4 vCPU-hours."]}}